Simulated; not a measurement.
{"formula": "RbLi2ScSb2", "space_group": "P-3m1", "property": "effective masses", "method": {"name": "r²SCAN+rVV10 without spin–orbit coupling or phonons, as the bare bands' conductivity masses, averaged over each edge's carriers at 300 K", "program": "The DFT code and BoltzTraP2 26.3.1", "known_error": "In our tests against HSE06 with spin–orbit coupling, r²SCAN's mean masses were 8% off for the electrons of 12 semiconductors and 13% off for the holes of nine, which were mostly too light."}, "notes": ["A carrier's mass is the harmonic mean over directions.", "The distance to the next band is the least at one k-point, among the states within 0.1 eV of the edge.", "Spin–orbit coupling on its heavy atoms can change the masses markedly.", "Coordinates of k are in the reciprocal axes of the conventional cell.", "The remaining notes are on the crystal's structure and ground state.", "Without spin–orbit coupling, a narrow gap in r²SCAN+rVV10 of a compound of Sb, Te, Hg or Tl can be too wide as well as too narrow.", "With spin–orbit coupling a gap in r²SCAN+rVV10 is usually too narrow, so it needn't be nearer the real one than the gap without."], "structure": {"cell": {"a": 4.611, "c": 8.68}, "sites": [["Rb", "1a", 0, 0, 0], ["Li", "2d", "1/3", "2/3", 0.3301], ["Sc", "1b", 0, 0, 0.5], ["Sb", "2d", "1/3", "2/3", 0.6861]], "relaxed_in": "r²SCAN+rVV10", "starting_structure": "a calculated one, made by putting other elements into a structure from the Materials Project or the Crystallography Open Database and relaxing it with the learned potential PET-OMat"}, "values": {"electron_mass_mₑ": 1.1, "electron_masses_by_direction_mₑ": {"in the ab plane": 0.77, "along c": 7.1}, "electron_density_of_states_mass_mₑ": 6.2, "effective_density_of_conduction_states_at_300_K_per_cm3": 3.9e+20, "conduction_bottom_at": "M", "distance_to_the_next_conduction_band_eV": 0.0, "hole_mass_mₑ": 0.44, "hole_masses_by_direction_mₑ": {"in the ab plane": 1.4, "along c": 0.19}, "hole_density_of_states_mass_mₑ": 1.8, "effective_density_of_valence_states_at_300_K_per_cm3": 6.1e+19, "valence_top_at": "near k = (0.06, 0.06, 0)", "distance_to_the_next_valence_band_eV": 0.02}, "ground_state": {"method": "r²SCAN+rVV10", "program": "dft", "energy_above_hull_meV_per_atom": 37, "magnetic_order": "none"}, "run_times": {"this_property": ["r²SCAN+rVV10 single point with band energies, 3 runs (6 atoms, 196 k-points): from 6 s (bands at 1 k-point) to 11 s (bands at 129 k-points) on 4 vCPUs (Intel Xeon), summing to 26 s.", "r²SCAN+rVV10 single point with band energies, 4 runs (6 atoms, 196 k-points): from 4 s (bands at 320 k-points) to 16 s (bands at 257 k-points) on 16 vCPUs, summing to 38 s.", "BoltzTraP2, band interpolation and Boltzmann transport (6 atoms, 6 bands, 661 irreducible k-points): 38 s on 4 vCPUs (AMD EPYC).", "Together these used 14 vCPU-minutes."]}}